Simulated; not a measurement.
{"material": "amorphous La₀.₉Si₀.₁O₁.₅₅ on 4H-SiC", "family": "amorphous insulators on GaN and silicon carbide", "design": {"channel": "4H-SiC", "host": "La", "guest": "Si", "share": 0.1, "nitrogen": 0}, "what": "one periodic stack of amorphous La₀.₉Si₀.₁O₁.₅₅ and 4H-SiC(0001), with two interfaces", "formula": "La30C120H24O63Si123", "method": "Quenched from the melt with the learned potential PET-MAD, and partly relaxed in r²SCAN with the channel's inner planes held. The barriers use this stack's line-up, HSE06 edges for the channel, and dielectric-dependent PBE0 edges for the vibrating glass. The channel is two mirrored halves, whose backs are capped with hydrogen and face each other across a gap.", "check_against_measurements": {"summary": "Barriers for holes were compared with 18 photoemission values from three groups, mostly of simple oxides on GaN. A change of insulator within one group's values was 0.63 eV off, against 1.03 eV for predicting no change, but among the metal oxides alone it was hardly better than predicting no change. Barriers for electrons failed the same check (1.6 eV off, no better than no change), and oxynitrides, the interface's own dipole and the other properties are unchecked.", "properties": {"barrier for holes": {"bar": "missed, with an error in a change of 0.63 eV, where 0.5 was allowed and predicting no change gives 1.03", "least_change_taken_as_resolved": "0.65 eV"}}, "failed": {"barrier for electrons": "an error in a change of 1.63 eV, against a bar of 0.50 and 1.60 for predicting no change"}}, "known_limit": "Against 12 measured cases on GaN and SiC, ten of this method's conduction edges were within about 0.8 eV, as often high as low. MgO's was about 3 eV too low, and that of an oxide of Al and Ti 1.5 eV too high. So a change in the barrier for electrons between insulators was no better than predicting none.", "caveats": ["By our own rule, a cell is partly crystallised if its cations' strongest Bragg peak is over half a perfect crystal's. Glassy ones have 0.15 to 0.4 of it, and some lie between.", "The hybrid's gaps of these glasses can miss those of real films by about 2 eV either way. Silica's is 9.9 eV against a measured 8.9 (Afanas'ev and Stesmans, 2000), and MgO's barriers on GaN are 2.3 eV for holes and 0.1 for electrons, against a measured 1.2 and 2.8 (Supardan and colleagues, 2019)."], "quench_ps": 13.8, "partly_crystallised": false, "strongest_bragg_peak_of_the_cations": 0.452, "barriers_ev": {"electrons": -0.495, "holes": 2.799}, "r2scan_gap_at_one_k_point_ev": 1.799, "largest_force_left_ev_angstrom": 0.064, "structure_from_learned_potential": {"lattice_angstrom": [[9.228, 5.328, 0.0], [-9.228, 5.328, 0.0], [0.0, 0.0, 45.694]], "sites_fractional": [["Si", 0.9983, 0.493, 0.599], ["Si", 0.1602, 0.825, 0.5988], ["Si", 0.0013, 0.9994, 0.6011], ["Si", 0.1746, 0.3357, 0.5982], ["Si", 0.3264, 0.6635, 0.5979], ["Si", 0.3331, 0.1679, 0.6], ["Si", 0.5019, 0.5102, 0.599], ["Si", 0.6636, 0.8342, 0.6011], ["Si", 0.4965, 0.9983, 0.6029], ["Si", 0.6648, 0.3346, 0.6007], ["Si", 0.8348, 0.6667, 0.5997], ["Si", 0.8335, 0.1661, 0.6003], ["C", 0.1611, 0.662, 0.5845], ["C", 0.3313, 0.9978, 0.5875], ["C", 0.1664, 0.1641, 0.5859], ["C", 0.3351, 0.5029, 0.5843], ["C", 0.4977, 0.8341, 0.587], ["C", 0.4995, 0.337, 0.5869], ["C", 0.6703, 0.6718, 0.586], ["C", 0.8331, 0.9991, 0.5873], ["C", 0.6643, 0.1656, 0.5877], ["C", 0.832, 0.4981, 0.5863], ["C", 0.9989, 0.8338, 0.5859], ["C", 0.0014, 0.329, 0.5857], ["Si", 0.1654, 0.6657, 0.544], ["Si", 0.3333, 0.9996, 0.5453], ["Si", 0.1663, 0.1656, 0.5446], ["Si", 0.3337, 0.5005, 0.5438], ["Si", 0.5, 0.8341, 0.5452], ["Si", 0.5, 0.3341, 0.545], ["Si", 0.6675, 0.668, 0.5447], ["Si", 0.8334, 0.9997, 0.5453], ["Si", 0.6659, 0.1662, 0.5454], ["Si", 0.8328, 0.4995, 0.5448], ["Si", 0.9996, 0.8337, 0.5447], ["Si", 0.0, 0.3323, 0.5446], ["C", 0.1667, 0.5, 0.531], ["C", 0.3333, 0.8333, 0.531], ["C", 0.1667, 1.0, 0.531], ["C", 0.3333, 0.3333, 0.531], ["C", 0.5, 0.6667, 0.531], ["C", 0.5, 0.1667, 0.531], ["C", 0.6667, 0.5, 0.531], ["C", 0.8333, 0.8333, 0.531], ["C", 0.6667, 1.0, 0.531], ["C", 0.8333, 0.3333, 0.531], ["C", 0.0, 0.6667, 0.531], ["C", 0.0, 0.1667, 0.531], ["Si", 0.1667, 0.5, 0.4895], ["Si", 0.3333, 0.8333, 0.4895], ["Si", 0.1667, 1.0, 0.4895], ["Si", 0.3333, 0.3333, 0.4895], ["Si", 0.5, 0.6667, 0.4895], ["Si", 0.5, 0.1667, 0.4895], ["Si", 0.6667, 0.5, 0.4895], ["Si", 0.8333, 0.8333, 0.4895], ["Si", 0.6667, 1.0, 0.4895], ["Si", 0.8333, 0.3333, 0.4895], ["Si", 0.0, 0.6667, 0.4895], ["Si", 0.0, 0.1667, 0.4895], ["C", 0.1667, 0.6667, 0.4757], ["C", 0.3333, 0.0, 0.4757], ["C", 0.1667, 0.1667, 0.4757], ["C", 0.3333, 0.5, 0.4757], ["C", 0.5, 0.8333, 0.4757], ["C", 0.5, 0.3333, 0.4757], ["C", 0.6667, 0.6667, 0.4757], ["C", 0.8333, 0.0, 0.4757], ["C", 0.6667, 0.1667, 0.4757], ["C", 0.8333, 0.5, 0.4757], ["C", 0.0, 0.8333, 0.4757], ["C", 0.0, 0.3333, 0.4757], ["Si", 0.1667, 0.6667, 0.4344], ["Si", 0.3333, 0.0, 0.4344], ["Si", 0.1667, 0.1667, 0.4344], ["Si", 0.3333, 0.5, 0.4344], ["Si", 0.5, 0.8333, 0.4344], ["Si", 0.5, 0.3333, 0.4344], ["Si", 0.6667, 0.6667, 0.4344], ["Si", 0.8333, 0.0, 0.4344], ["Si", 0.6667, 0.1667, 0.4344], ["Si", 0.8333, 0.5, 0.4344], ["Si", 0.0, 0.8333, 0.4344], ["Si", 0.0, 0.3333, 0.4344], ["C", 1.0, 0.5, 0.4208], ["C", 0.1667, 0.8333, 0.4208], ["C", 0.0, 0.0, 0.4208], ["C", 0.1667, 0.3333, 0.4208], ["C", 0.3333, 0.6667, 0.4208], ["C", 0.3333, 0.1667, 0.4208], ["C", 0.5, 0.5, 0.4208], ["C", 0.6667, 0.8333, 0.4208], ["C", 0.5, 1.0, 0.4208], ["C", 0.6667, 0.3333, 0.4208], ["C", 0.8333, 0.6667, 0.4208], ["C", 0.8333, 0.1667, 0.4208], ["Si", 1.0, 0.5, 0.3793], ["Si", 0.1667, 0.8333, 0.3793], ["Si", 0.0, 0.0, 0.3793], ["Si", 0.1667, 0.3333, 0.3793], ["Si", 0.3333, 0.6667, 0.3793], ["Si", 0.3333, 0.1667, 0.3793], ["Si", 0.5, 0.5, 0.3793], ["Si", 0.6667, 0.8333, 0.3793], ["Si", 0.5, 1.0, 0.3793], ["Si", 0.6667, 0.3333, 0.3793], ["Si", 0.8333, 0.6667, 0.3793], ["Si", 0.8333, 0.1667, 0.3793], ["C", 0.1667, 0.6667, 0.3655], ["C", 0.3333, 0.0, 0.3655], ["C", 0.1667, 0.1667, 0.3655], ["C", 0.3333, 0.5, 0.3655], ["C", 0.5, 0.8333, 0.3655], ["C", 0.5, 0.3333, 0.3655], ["C", 0.6667, 0.6667, 0.3655], ["C", 0.8333, 0.0, 0.3655], ["C", 0.6667, 0.1667, 0.3655], ["C", 0.8333, 0.5, 0.3655], ["C", 0.0, 0.8333, 0.3655], ["C", 0.0, 0.3333, 0.3655], ["H", 0.1667, 0.6667, 0.3421], ["H", 0.3333, 0.0, 0.3421], ["H", 0.1667, 0.1667, 0.3421], ["H", 0.3333, 0.5, 0.3421], ["H", 0.5, 0.8333, 0.3421], ["H", 0.5, 0.3333, 0.3421], ["H", 0.6667, 0.6667, 0.3421], ["H", 0.8333, 0.0, 0.3421], ["H", 0.6667, 0.1667, 0.3421], ["H", 0.8333, 0.5, 0.3421], ["H", 0.0, 0.8333, 0.3421], ["H", 0.0, 0.3333, 0.3421], ["Si", 0.9987, 0.5052, 0.9992], ["Si", 0.1692, 0.8358, 0.9995], ["Si", 0.996, 0.0025, 0.9999], ["Si", 0.1651, 0.3327, 0.9997], ["Si", 0.3339, 0.6591, 0.0006], ["Si", 0.3341, 0.1678, 0.9983], ["Si", 0.5081, 0.5026, 0.0008], ["Si", 0.6629, 0.8302, 0.0003], ["Si", 0.4994, 0.9982, 0.0003], ["Si", 0.6692, 0.3359, 0.9999], ["Si", 0.8386, 0.6768, 0.0012], ["Si", 0.8323, 0.1683, 0.9985], ["C", 0.1683, 0.6677, 0.0131], ["C", 0.3346, 0.0023, 0.0132], ["C", 0.1669, 0.167, 0.0129], ["C", 0.3353, 0.4954, 0.0141], ["C", 0.4973, 0.8309, 0.014], ["C", 0.5009, 0.3319, 0.0133], ["C", 0.6693, 0.6694, 0.0149], ["C", 0.8299, 0.0011, 0.0135], ["C", 0.6669, 0.1675, 0.0131], ["C", 0.8332, 0.504, 0.0137], ["C", 0.0054, 0.84, 0.0141], ["C", 0.9989, 0.3358, 0.0127], ["Si", 0.1668, 0.6669, 0.0547], ["Si", 0.3333, 0.0006, 0.0548], ["Si", 0.167, 0.1667, 0.0547], ["Si", 0.3336, 0.4989, 0.0552], ["Si", 0.4994, 0.8329, 0.0552], ["Si", 0.4999, 0.3326, 0.0549], ["Si", 0.6671, 0.6672, 0.0556], ["Si", 0.8327, 0.0004, 0.0548], ["Si", 0.6669, 0.1668, 0.0548], ["Si", 0.8332, 0.5005, 0.055], ["Si", 0.0013, 0.8348, 0.0552], ["Si", 0.9996, 0.3337, 0.0545], ["C", 0.1667, 0.5, 0.0688], ["C", 0.3333, 0.8333, 0.0688], ["C", 0.1667, 1.0, 0.0688], ["C", 0.3333, 0.3333, 0.0688], ["C", 0.5, 0.6667, 0.0688], ["C", 0.5, 0.1667, 0.0688], ["C", 0.6667, 0.5, 0.0688], ["C", 0.8333, 0.8333, 0.0688], ["C", 0.6667, 1.0, 0.0688], ["C", 0.8333, 0.3333, 0.0688], ["C", 0.0, 0.6667, 0.0688], ["C", 0.0, 0.1667, 0.0688], ["Si", 0.1667, 0.5, 0.1102], ["Si", 0.3333, 0.8333, 0.1102], ["Si", 0.1667, 1.0, 0.1102], ["Si", 0.3333, 0.3333, 0.1102], ["Si", 0.5, 0.6667, 0.1102], ["Si", 0.5, 0.1667, 0.1102], ["Si", 0.6667, 0.5, 0.1102], ["Si", 0.8333, 0.8333, 0.1102], ["Si", 0.6667, 1.0, 0.1102], ["Si", 0.8333, 0.3333, 0.1102], ["Si", 0.0, 0.6667, 0.1102], ["Si", 0.0, 0.1667, 0.1102], ["C", 0.1667, 0.6667, 0.124], ["C", 0.3333, 0.0, 0.124], ["C", 0.1667, 0.1667, 0.124], ["C", 0.3333, 0.5, 0.124], ["C", 0.5, 0.8333, 0.124], ["C", 0.5, 0.3333, 0.124], ["C", 0.6667, 0.6667, 0.124], ["C", 0.8333, 0.0, 0.124], ["C", 0.6667, 0.1667, 0.124], ["C", 0.8333, 0.5, 0.124], ["C", 0.0, 0.8333, 0.124], ["C", 0.0, 0.3333, 0.124], ["Si", 0.1667, 0.6667, 0.1653], ["Si", 0.3333, 0.0, 0.1653], ["Si", 0.1667, 0.1667, 0.1653], ["Si", 0.3333, 0.5, 0.1653], ["Si", 0.5, 0.8333, 0.1653], ["Si", 0.5, 0.3333, 0.1653], ["Si", 0.6667, 0.6667, 0.1653], ["Si", 0.8333, 0.0, 0.1653], ["Si", 0.6667, 0.1667, 0.1653], ["Si", 0.8333, 0.5, 0.1653], ["Si", 0.0, 0.8333, 0.1653], ["Si", 0.0, 0.3333, 0.1653], ["C", 1.0, 0.5, 0.179], ["C", 0.1667, 0.8333, 0.179], ["C", 0.0, 0.0, 0.179], ["C", 0.1667, 0.3333, 0.179], ["C", 0.3333, 0.6667, 0.179], ["C", 0.3333, 0.1667, 0.179], ["C", 0.5, 0.5, 0.179], ["C", 0.6667, 0.8333, 0.179], ["C", 0.5, 1.0, 0.179], ["C", 0.6667, 0.3333, 0.179], ["C", 0.8333, 0.6667, 0.179], ["C", 0.8333, 0.1667, 0.179], ["Si", 1.0, 0.5, 0.2204], ["Si", 0.1667, 0.8333, 0.2204], ["Si", 0.0, 0.0, 0.2204], ["Si", 0.1667, 0.3333, 0.2204], ["Si", 0.3333, 0.6667, 0.2204], ["Si", 0.3333, 0.1667, 0.2204], ["Si", 0.5, 0.5, 0.2204], ["Si", 0.6667, 0.8333, 0.2204], ["Si", 0.5, 1.0, 0.2204], ["Si", 0.6667, 0.3333, 0.2204], ["Si", 0.8333, 0.6667, 0.2204], ["Si", 0.8333, 0.1667, 0.2204], ["C", 0.1667, 0.6667, 0.2342], ["C", 0.3333, 0.0, 0.2342], ["C", 0.1667, 0.1667, 0.2342], ["C", 0.3333, 0.5, 0.2342], ["C", 0.5, 0.8333, 0.2342], ["C", 0.5, 0.3333, 0.2342], ["C", 0.6667, 0.6667, 0.2342], ["C", 0.8333, 0.0, 0.2342], ["C", 0.6667, 0.1667, 0.2342], ["C", 0.8333, 0.5, 0.2342], ["C", 0.0, 0.8333, 0.2342], ["C", 0.0, 0.3333, 0.2342], ["H", 0.1667, 0.6667, 0.2576], ["H", 0.3333, 0.0, 0.2576], ["H", 0.1667, 0.1667, 0.2576], ["H", 0.3333, 0.5, 0.2576], ["H", 0.5, 0.8333, 0.2576], ["H", 0.5, 0.3333, 0.2576], ["H", 0.6667, 0.6667, 0.2576], ["H", 0.8333, 0.0, 0.2576], ["H", 0.6667, 0.1667, 0.2576], ["H", 0.8333, 0.5, 0.2576], ["H", 0.0, 0.8333, 0.2576], ["H", 0.0, 0.3333, 0.2576], ["La", 0.2407, 0.9752, 0.6672], ["Si", 0.9066, 0.369, 0.7288], ["O", 0.2475, 0.8032, 0.8248], ["O", 0.0175, 0.7874, 0.7719], ["O", 0.5308, 0.5075, 0.9653], ["La", 0.9405, 0.544, 0.7952], ["O", 0.5255, 0.4983, 0.8362], ["O", 0.91, 0.9135, 0.9003], ["La", 0.325, 0.7834, 0.9325], ["La", 0.4251, 0.7094, 0.671], ["O", 0.2412, 0.8785, 0.891], ["La", 0.0974, 0.654, 0.8673], ["La", 0.7139, 0.5402, 0.7364], ["O", 0.2183, 0.2087, 0.8312], ["O", 0.6566, 0.836, 0.6375], ["O", 0.829, 0.1713, 0.9621], ["La", 0.0023, 0.3722, 0.9293], ["O", 0.8338, 0.1657, 0.6368], ["La", 0.6337, 0.1465, 0.7775], ["O", 0.957, 0.3653, 0.6953], ["La", 0.1874, 0.7822, 0.7364], ["La", 0.8103, 0.813, 0.6691], ["O", 0.6742, 0.3391, 0.9634], ["O", 0.0959, 0.4888, 0.8255], ["La", 0.4135, 0.2922, 0.8662], ["La", 0.724, 0.7383, 0.8277], ["O", 0.6051, 0.6686, 0.7807], ["O", 0.2262, 0.1576, 0.7088], ["O", 0.6577, 0.3334, 0.6371], ["O", 0.4493, 0.1394, 0.8124], ["La", 0.7589, 0.5452, 0.9321], ["O", 0.8783, 0.1997, 0.8877], ["O", 0.6496, 0.8184, 0.965], ["O", 0.3341, 0.6338, 0.9652], ["La", 0.3516, 0.6551, 0.8071], ["O", 0.8439, 0.6701, 0.6356], ["Si", 0.602, 0.7842, 0.756], ["La", 0.4536, 0.3581, 0.7951], ["La", 0.0459, 0.2539, 0.8018], ["O", 0.8977, 0.4861, 0.8983], ["O", 0.8811, 0.598, 0.8382], ["La", 0.1175, 0.9797, 0.9313], ["O", 0.1769, 0.8423, 0.9633], ["O", 0.1422, 0.802, 0.6344], ["O", 0.5478, 0.8109, 0.8355], ["La", 0.0379, 0.2245, 0.666], ["O", 0.8097, 0.2362, 0.8119], ["O", 0.8934, 0.029, 0.6966], ["O", 0.4332, 0.7536, 0.7555], ["O", 0.9826, 0.0079, 0.9642], ["Si", 0.3709, 0.1671, 0.7245], ["O", 0.5306, 0.3961, 0.9101], ["O", 0.5379, 0.9439, 0.9058], ["O", 0.3364, 0.1681, 0.9616], ["La", 0.678, 0.1894, 0.6699], ["O", 0.9935, 0.3292, 0.7532], ["O", 0.2488, 0.7629, 0.6913], ["O", 0.6957, 0.4075, 0.7811], ["O", 0.0233, 0.8272, 0.7041], ["O", 0.1225, 0.1355, 0.7688], ["La", 0.3532, 0.4362, 0.9331], ["La", 0.7521, 0.9709, 0.9299], ["O", 0.9523, 0.5391, 0.7358], ["O", 0.9894, 0.5147, 0.9635], ["O", 0.2153, 0.2021, 0.9], ["La", 0.9781, 0.6003, 0.6696], ["O", 0.2825, 0.4361, 0.7828], ["O", 0.2126, 0.5622, 0.9036], ["O", 0.305, 0.6527, 0.633], ["La", 0.9502, 0.96, 0.7386], ["La", 0.5246, 0.1666, 0.9309], ["O", 0.3472, 0.4862, 0.6934], ["O", 0.992, 0.4732, 0.6343], ["O", 0.4606, 0.1557, 0.6965], ["O", 0.6654, 0.7452, 0.7262], ["O", 0.7326, 0.2646, 0.7303], ["La", 0.0124, 0.0996, 0.8682], ["O", 0.337, 0.1721, 0.6361], ["O", 0.0048, 0.9996, 0.6378], ["O", 0.9441, 0.956, 0.8255], ["La", 0.4585, 0.9543, 0.8584], ["O", 0.2011, 0.3409, 0.6332], ["O", 0.4977, 0.9944, 0.9643], ["La", 0.7931, 0.3218, 0.859], ["O", 0.4926, 0.0007, 0.6397], ["O", 0.8529, 0.7028, 0.966], ["La", 0.2342, 0.371, 0.7345], ["O", 0.7191, 0.5183, 0.6892], ["O", 0.4544, 0.3315, 0.7389], ["La", 0.1741, 0.9843, 0.8045], ["O", 0.5625, 0.1919, 0.8763], ["O", 0.3398, 0.0409, 0.7483], ["O", 0.7162, 0.952, 0.7649], ["O", 0.5087, 0.5396, 0.6344], ["La", 0.4714, 0.3802, 0.6675], ["O", 0.1592, 0.3299, 0.9637]]}, "structure_after_r2scan": {"lattice_angstrom": [[9.228, 5.328, 0.0], [-9.228, 5.328, 0.0], [0.0, 0.0, 45.694]], "sites_fractional": [["Si", 0.9991, 0.4935, 0.5985], ["Si", 0.1603, 0.8249, 0.5987], ["Si", 0.0014, 0.9989, 0.6009], ["Si", 0.1744, 0.3355, 0.598], ["Si", 0.3266, 0.6626, 0.5975], ["Si", 0.3332, 0.1681, 0.6], ["Si", 0.5021, 0.5095, 0.5987], ["Si", 0.6638, 0.8337, 0.6007], ["Si", 0.4957, 0.9964, 0.6023], ["Si", 0.6657, 0.3339, 0.601], ["Si", 0.8348, 0.6662, 0.5995], ["Si", 0.8336, 0.1657, 0.5998], ["C", 0.1619, 0.6626, 0.5844], ["C", 0.3312, 0.9978, 0.5875], ["C", 0.1665, 0.1641, 0.5858], ["C", 0.3352, 0.5022, 0.5841], ["C", 0.4976, 0.8329, 0.5867], ["C", 0.5004, 0.3365, 0.5871], ["C", 0.6704, 0.6711, 0.5858], ["C", 0.8332, 0.9987, 0.5872], ["C", 0.6641, 0.1649, 0.5877], ["C", 0.8321, 0.4977, 0.5863], ["C", 0.9991, 0.8333, 0.5858], ["C", 0.0014, 0.3292, 0.5855], ["Si", 0.1654, 0.6658, 0.5439], ["Si", 0.3331, 0.9995, 0.5453], ["Si", 0.1662, 0.1655, 0.5447], ["Si", 0.3337, 0.5004, 0.5438], ["Si", 0.4999, 0.8338, 0.545], ["Si", 0.5002, 0.3341, 0.5451], ["Si", 0.6676, 0.6679, 0.5447], ["Si", 0.8335, 0.9995, 0.5452], ["Si", 0.6658, 0.1661, 0.5454], ["Si", 0.8327, 0.4994, 0.5448], ["Si", 0.9996, 0.8336, 0.5446], ["Si", 0.0002, 0.3322, 0.5445], ["C", 0.1667, 0.5, 0.531], ["C", 0.3333, 0.8333, 0.531], ["C", 0.1667, 1.0, 0.531], ["C", 0.3333, 0.3333, 0.531], ["C", 0.5, 0.6667, 0.531], ["C", 0.5, 0.1667, 0.531], ["C", 0.6667, 0.5, 0.531], ["C", 0.8333, 0.8333, 0.531], ["C", 0.6667, 1.0, 0.531], ["C", 0.8333, 0.3333, 0.531], ["C", 0.0, 0.6667, 0.531], ["C", 0.0, 0.1667, 0.531], ["Si", 0.1667, 0.5, 0.4895], ["Si", 0.3333, 0.8333, 0.4895], ["Si", 0.1667, 1.0, 0.4895], ["Si", 0.3333, 0.3333, 0.4895], ["Si", 0.5, 0.6667, 0.4895], ["Si", 0.5, 0.1667, 0.4895], ["Si", 0.6667, 0.5, 0.4895], ["Si", 0.8333, 0.8333, 0.4895], ["Si", 0.6667, 1.0, 0.4895], ["Si", 0.8333, 0.3333, 0.4895], ["Si", 0.0, 0.6667, 0.4895], ["Si", 0.0, 0.1667, 0.4895], ["C", 0.1667, 0.6667, 0.4757], ["C", 0.3333, 0.0, 0.4757], ["C", 0.1667, 0.1667, 0.4757], ["C", 0.3333, 0.5, 0.4757], ["C", 0.5, 0.8333, 0.4757], ["C", 0.5, 0.3333, 0.4757], ["C", 0.6667, 0.6667, 0.4757], ["C", 0.8333, 0.0, 0.4757], ["C", 0.6667, 0.1667, 0.4757], ["C", 0.8333, 0.5, 0.4757], ["C", 0.0, 0.8333, 0.4757], ["C", 0.0, 0.3333, 0.4757], ["Si", 0.1667, 0.6667, 0.4344], ["Si", 0.3333, 0.0, 0.4344], ["Si", 0.1667, 0.1667, 0.4344], ["Si", 0.3333, 0.5, 0.4344], ["Si", 0.5, 0.8333, 0.4344], ["Si", 0.5, 0.3333, 0.4344], ["Si", 0.6667, 0.6667, 0.4344], ["Si", 0.8333, 0.0, 0.4344], ["Si", 0.6667, 0.1667, 0.4344], ["Si", 0.8333, 0.5, 0.4344], ["Si", 0.0, 0.8333, 0.4344], ["Si", 0.0, 0.3333, 0.4344], ["C", 1.0, 0.5, 0.4208], ["C", 0.1667, 0.8333, 0.4208], ["C", 0.0, 0.0, 0.4208], ["C", 0.1667, 0.3333, 0.4208], ["C", 0.3333, 0.6667, 0.4208], ["C", 0.3333, 0.1667, 0.4208], ["C", 0.5, 0.5, 0.4208], ["C", 0.6667, 0.8333, 0.4208], ["C", 0.5, 1.0, 0.4208], ["C", 0.6667, 0.3333, 0.4208], ["C", 0.8333, 0.6667, 0.4208], ["C", 0.8333, 0.1667, 0.4208], ["Si", 1.0, 0.5, 0.3793], ["Si", 0.1667, 0.8333, 0.3793], ["Si", 0.0, 0.0, 0.3793], ["Si", 0.1667, 0.3333, 0.3793], ["Si", 0.3333, 0.6667, 0.3793], ["Si", 0.3333, 0.1667, 0.3793], ["Si", 0.5, 0.5, 0.3793], ["Si", 0.6667, 0.8333, 0.3793], ["Si", 0.5, 1.0, 0.3793], ["Si", 0.6667, 0.3333, 0.3793], ["Si", 0.8333, 0.6667, 0.3793], ["Si", 0.8333, 0.1667, 0.3793], ["C", 0.1667, 0.6667, 0.3655], ["C", 0.3333, 0.0, 0.3655], ["C", 0.1667, 0.1667, 0.3655], ["C", 0.3333, 0.5, 0.3655], ["C", 0.5, 0.8333, 0.3655], ["C", 0.5, 0.3333, 0.3655], ["C", 0.6667, 0.6667, 0.3655], ["C", 0.8333, 0.0, 0.3655], ["C", 0.6667, 0.1667, 0.3655], ["C", 0.8333, 0.5, 0.3655], ["C", 0.0, 0.8333, 0.3655], ["C", 0.0, 0.3333, 0.3655], ["H", 0.1667, 0.6667, 0.3421], ["H", 0.3333, 0.0, 0.3421], ["H", 0.1667, 0.1667, 0.3421], ["H", 0.3333, 0.5, 0.3421], ["H", 0.5, 0.8333, 0.3421], ["H", 0.5, 0.3333, 0.3421], ["H", 0.6667, 0.6667, 0.3421], ["H", 0.8333, 0.0, 0.3421], ["H", 0.6667, 0.1667, 0.3421], ["H", 0.8333, 0.5, 0.3421], ["H", 0.0, 0.8333, 0.3421], ["H", 0.0, 0.3333, 0.3421], ["Si", 0.9983, 0.505, 0.9995], ["Si", 0.1695, 0.8348, 0.9999], ["Si", 0.9956, 0.0019, 0.0001], ["Si", 0.1643, 0.3315, 0.0001], ["Si", 0.3328, 0.6581, 0.0009], ["Si", 0.3331, 0.1668, 0.9988], ["Si", 0.5078, 0.5019, 0.0009], ["Si", 0.6615, 0.8291, 0.0004], ["Si", 0.4991, 0.9982, 0.0006], ["Si", 0.6684, 0.3349, 0.0001], ["Si", 0.8383, 0.6767, 0.0011], ["Si", 0.8318, 0.1676, 0.9989], ["C", 0.1679, 0.6668, 0.0133], ["C", 0.3343, 0.0017, 0.0135], ["C", 0.1661, 0.1662, 0.0131], ["C", 0.3351, 0.4948, 0.0142], ["C", 0.4965, 0.8306, 0.014], ["C", 0.5004, 0.3314, 0.0134], ["C", 0.669, 0.669, 0.0148], ["C", 0.8291, 0.0, 0.0134], ["C", 0.6666, 0.1672, 0.0133], ["C", 0.8325, 0.5036, 0.0136], ["C", 0.0052, 0.8392, 0.0141], ["C", 0.9986, 0.3354, 0.0128], ["Si", 0.1668, 0.6667, 0.0549], ["Si", 0.3333, 0.0004, 0.0549], ["Si", 0.1669, 0.1664, 0.0548], ["Si", 0.3336, 0.4986, 0.0553], ["Si", 0.4992, 0.8327, 0.0552], ["Si", 0.4997, 0.3324, 0.0549], ["Si", 0.667, 0.6671, 0.0555], ["Si", 0.8323, 0.0, 0.0549], ["Si", 0.6668, 0.1667, 0.0549], ["Si", 0.8329, 0.5004, 0.055], ["Si", 0.0013, 0.8347, 0.0552], ["Si", 0.9995, 0.3336, 0.0546], ["C", 0.1667, 0.5, 0.0688], ["C", 0.3333, 0.8333, 0.0688], ["C", 0.1667, 1.0, 0.0688], ["C", 0.3333, 0.3333, 0.0688], ["C", 0.5, 0.6667, 0.0688], ["C", 0.5, 0.1667, 0.0688], ["C", 0.6667, 0.5, 0.0688], ["C", 0.8333, 0.8333, 0.0688], ["C", 0.6667, 1.0, 0.0688], ["C", 0.8333, 0.3333, 0.0688], ["C", 0.0, 0.6667, 0.0688], ["C", 0.0, 0.1667, 0.0688], ["Si", 0.1667, 0.5, 0.1102], ["Si", 0.3333, 0.8333, 0.1102], ["Si", 0.1667, 1.0, 0.1102], ["Si", 0.3333, 0.3333, 0.1102], ["Si", 0.5, 0.6667, 0.1102], ["Si", 0.5, 0.1667, 0.1102], ["Si", 0.6667, 0.5, 0.1102], ["Si", 0.8333, 0.8333, 0.1102], ["Si", 0.6667, 1.0, 0.1102], ["Si", 0.8333, 0.3333, 0.1102], ["Si", 0.0, 0.6667, 0.1102], ["Si", 0.0, 0.1667, 0.1102], ["C", 0.1667, 0.6667, 0.124], ["C", 0.3333, 0.0, 0.124], ["C", 0.1667, 0.1667, 0.124], ["C", 0.3333, 0.5, 0.124], ["C", 0.5, 0.8333, 0.124], ["C", 0.5, 0.3333, 0.124], ["C", 0.6667, 0.6667, 0.124], ["C", 0.8333, 0.0, 0.124], ["C", 0.6667, 0.1667, 0.124], ["C", 0.8333, 0.5, 0.124], ["C", 0.0, 0.8333, 0.124], ["C", 0.0, 0.3333, 0.124], ["Si", 0.1667, 0.6667, 0.1653], ["Si", 0.3333, 0.0, 0.1653], ["Si", 0.1667, 0.1667, 0.1653], ["Si", 0.3333, 0.5, 0.1653], ["Si", 0.5, 0.8333, 0.1653], ["Si", 0.5, 0.3333, 0.1653], ["Si", 0.6667, 0.6667, 0.1653], ["Si", 0.8333, 0.0, 0.1653], ["Si", 0.6667, 0.1667, 0.1653], ["Si", 0.8333, 0.5, 0.1653], ["Si", 0.0, 0.8333, 0.1653], ["Si", 0.0, 0.3333, 0.1653], ["C", 1.0, 0.5, 0.179], ["C", 0.1667, 0.8333, 0.179], ["C", 0.0, 0.0, 0.179], ["C", 0.1667, 0.3333, 0.179], ["C", 0.3333, 0.6667, 0.179], ["C", 0.3333, 0.1667, 0.179], ["C", 0.5, 0.5, 0.179], ["C", 0.6667, 0.8333, 0.179], ["C", 0.5, 1.0, 0.179], ["C", 0.6667, 0.3333, 0.179], ["C", 0.8333, 0.6667, 0.179], ["C", 0.8333, 0.1667, 0.179], ["Si", 1.0, 0.5, 0.2204], ["Si", 0.1667, 0.8333, 0.2204], ["Si", 0.0, 0.0, 0.2204], ["Si", 0.1667, 0.3333, 0.2204], ["Si", 0.3333, 0.6667, 0.2204], ["Si", 0.3333, 0.1667, 0.2204], ["Si", 0.5, 0.5, 0.2204], ["Si", 0.6667, 0.8333, 0.2204], ["Si", 0.5, 1.0, 0.2204], ["Si", 0.6667, 0.3333, 0.2204], ["Si", 0.8333, 0.6667, 0.2204], ["Si", 0.8333, 0.1667, 0.2204], ["C", 0.1667, 0.6667, 0.2342], ["C", 0.3333, 0.0, 0.2342], ["C", 0.1667, 0.1667, 0.2342], ["C", 0.3333, 0.5, 0.2342], ["C", 0.5, 0.8333, 0.2342], ["C", 0.5, 0.3333, 0.2342], ["C", 0.6667, 0.6667, 0.2342], ["C", 0.8333, 0.0, 0.2342], ["C", 0.6667, 0.1667, 0.2342], ["C", 0.8333, 0.5, 0.2342], ["C", 0.0, 0.8333, 0.2342], ["C", 0.0, 0.3333, 0.2342], ["H", 0.1667, 0.6667, 0.2576], ["H", 0.3333, 0.0, 0.2576], ["H", 0.1667, 0.1667, 0.2576], ["H", 0.3333, 0.5, 0.2576], ["H", 0.5, 0.8333, 0.2576], ["H", 0.5, 0.3333, 0.2576], ["H", 0.6667, 0.6667, 0.2576], ["H", 0.8333, 0.0, 0.2576], ["H", 0.6667, 0.1667, 0.2576], ["H", 0.8333, 0.5, 0.2576], ["H", 0.0, 0.8333, 0.2576], ["H", 0.0, 0.3333, 0.2576], ["La", 0.2313, 0.9777, 0.6666], ["Si", 0.905, 0.3552, 0.7277], ["O", 0.2539, 0.7939, 0.8269], ["O", 0.0109, 0.7707, 0.7736], ["O", 0.5304, 0.5054, 0.9654], ["La", 0.9377, 0.5292, 0.7961], ["O", 0.5047, 0.4972, 0.8335], ["O", 0.9075, 0.9063, 0.9015], ["La", 0.329, 0.7821, 0.9333], ["La", 0.4275, 0.7236, 0.6695], ["O", 0.2387, 0.865, 0.8916], ["La", 0.1015, 0.6409, 0.868], ["La", 0.7272, 0.553, 0.7374], ["O", 0.213, 0.1996, 0.8321], ["O", 0.6566, 0.8362, 0.6372], ["O", 0.829, 0.1709, 0.9625], ["La", 0.9993, 0.37, 0.9308], ["O", 0.8341, 0.1653, 0.6362], ["La", 0.6321, 0.1345, 0.7774], ["O", 0.9406, 0.3586, 0.6929], ["La", 0.1768, 0.7839, 0.7362], ["La", 0.8052, 0.8077, 0.6692], ["O", 0.6728, 0.337, 0.9633], ["O", 0.1056, 0.4814, 0.8253], ["La", 0.4117, 0.2975, 0.8663], ["La", 0.7241, 0.7256, 0.8287], ["O", 0.6189, 0.6718, 0.7803], ["O", 0.224, 0.1629, 0.7092], ["O", 0.6604, 0.3312, 0.6377], ["O", 0.4508, 0.1309, 0.8124], ["La", 0.7578, 0.5462, 0.9328], ["O", 0.8798, 0.1953, 0.8884], ["O", 0.6452, 0.8161, 0.9649], ["O", 0.3306, 0.6294, 0.9655], ["La", 0.3624, 0.6437, 0.8094], ["O", 0.843, 0.6685, 0.6354], ["Si", 0.6052, 0.7835, 0.7564], ["La", 0.452, 0.3427, 0.7938], ["La", 0.0533, 0.2527, 0.8014], ["O", 0.8937, 0.4772, 0.8992], ["O", 0.873, 0.5719, 0.8394], ["La", 0.1141, 0.9718, 0.9324], ["O", 0.1796, 0.8403, 0.9637], ["O", 0.1427, 0.803, 0.6344], ["O", 0.5586, 0.8131, 0.8365], ["La", 0.037, 0.2254, 0.6651], ["O", 0.8171, 0.2433, 0.8107], ["O", 0.8821, 0.0289, 0.6951], ["O", 0.4352, 0.7468, 0.7575], ["O", 0.9828, 0.0082, 0.9643], ["Si", 0.3709, 0.17, 0.7241], ["O", 0.5343, 0.4162, 0.908], ["O", 0.5404, 0.9412, 0.9059], ["O", 0.3344, 0.1658, 0.9619], ["La", 0.6718, 0.1736, 0.6692], ["O", 0.9996, 0.3055, 0.7482], ["O", 0.2429, 0.766, 0.6914], ["O", 0.6934, 0.4073, 0.781], ["O", 0.0128, 0.8275, 0.7054], ["O", 0.1226, 0.1192, 0.7717], ["La", 0.3515, 0.4366, 0.9339], ["La", 0.7551, 0.971, 0.9309], ["O", 0.957, 0.5254, 0.7369], ["O", 0.9897, 0.5159, 0.9638], ["O", 0.2154, 0.1942, 0.9], ["La", 0.9743, 0.5949, 0.6686], ["O", 0.2854, 0.4295, 0.7823], ["O", 0.2148, 0.5574, 0.9039], ["O", 0.3042, 0.6515, 0.6326], ["La", 0.9469, 0.9765, 0.7376], ["La", 0.5198, 0.1655, 0.9318], ["O", 0.3559, 0.4993, 0.6922], ["O", 0.9946, 0.4743, 0.6338], ["O", 0.4561, 0.1555, 0.6955], ["O", 0.6685, 0.7503, 0.726], ["O", 0.7318, 0.2511, 0.7316], ["La", 0.0103, 0.0902, 0.8691], ["O", 0.3376, 0.1733, 0.6362], ["O", 0.0062, 0.9992, 0.6378], ["O", 0.9474, 0.9345, 0.8283], ["La", 0.4581, 0.9488, 0.8591], ["O", 0.2009, 0.3416, 0.633], ["O", 0.4978, 0.9957, 0.9644], ["La", 0.7877, 0.3143, 0.8604], ["O", 0.4903, 0.9936, 0.6392], ["O", 0.8552, 0.7056, 0.9659], ["La", 0.2516, 0.3898, 0.7331], ["O", 0.7221, 0.5326, 0.69], ["O", 0.4578, 0.336, 0.7379], ["La", 0.167, 0.9715, 0.8056], ["O", 0.5543, 0.19, 0.8771], ["O", 0.3415, 0.0444, 0.7478], ["O", 0.7172, 0.9536, 0.7649], ["O", 0.5111, 0.5396, 0.6341], ["La", 0.4795, 0.3849, 0.6671], ["O", 0.1575, 0.3271, 0.964]]}, "definitions": "The barrier for holes is the channel's valence edge less the insulator's, and that for electrons is the insulator's conduction edge less the channel's. By our own rule, the glass's valence edge passes over one filled level for every 20 anions, which in oxides usually puts it 0.2 to 0.7 eV under the highest, and with nitrogen can put it further. Its conduction edge passes over up to as many empty levels that are spread over fewer than ten atoms.", "run_times": ["r²SCAN and HSE06 on the channel's crystal (8 atoms): 8 s on 16 vCPUs (Intel Xeon).", "melt, quench and vibrations of the glass with PET-MAD, 6 runs (97 atoms): 786 to 857 s each on 4 vCPUs (Intel Xeon).", "r²SCAN relaxation of the glass in the DFT code, 6 runs (97 atoms): 129 to 767 s each on 16 vCPUs (AMD EPYC, Intel Xeon).", "levels of the glass in the DFT code, once with HSE06 and twice with dielectric-dependent PBE0, 6 runs (97 atoms): 252 to 488 s each on 16 vCPUs (AMD EPYC, Intel Xeon).", "melt and quench of the insulator on the channel with PET-MAD, 10 runs (264 atoms): 688 to 2,814 s each on 16 vCPUs (AMD EPYC, Intel Xeon).", "r²SCAN relaxation of the stack in the DFT code, 10 runs (360 atoms): 209 to 677 s each on 16 vCPUs (Intel Xeon)."]}